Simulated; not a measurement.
{"formula": "Sr3Mo2N6", "space_group": "Imm2", "property": "large polarons", "method": {"name": "r²SCAN, by Fröhlich's model and Feynman's solution of it, from the band masses, the Born charges and the vibrations at Γ", "program": "dft", "known_error": "In our tests on six simple semiconductors and halides, the electrons' coupling lay within 20% of the value that follows from measurements in five (listed by Devreese, arXiv:cond-mat/0004497) and was half of it in CuCl (whose measured phonon we took from memory), and holes, edges of d or f bands and compounds of Pb, Bi or Po weren't tested."}, "notes": ["Masses are in electron masses, at the polar phonons' energy from each band edge, and α is the Fröhlich coupling. The model leaves out short-range forces, which can trap a carrier whatever its α.", "Here k is in the reciprocal vectors of the cell that is given.", "The remaining notes are on the crystal's structure and ground state.", "The gap in r²SCAN is typically 20 to 30% too narrow, by our tests."], "caution": "Some of these results are doubtful; see the notes after them.", "structure": {"cell": {"a": 3.575, "b": 20.623, "c": 4.77}, "sites": [["Sr", "2a", 0, 0, 0], ["Sr", "4d", 0, 0.1836, 0.0738], ["Mo", "4d", 0, 0.3939, 0.0537], ["N", "4d", 0, 0.0765, 0.439], ["N", "4d", 0, 0.3074, 0.9941], ["N", "4d", 0, 0.4054, 0.4257]], "relaxed_in": "r²SCAN", "starting_structure": "a guess, made by putting other elements into another crystal's structure, and relaxing or resizing it with learned potentials"}, "values": {"electron_frohlich_coupling": null, "electron_polaron_binding_meV": null, "electron_polaron_mass_m_e": null, "hole_frohlich_coupling": 2.49, "hole_polaron_binding_meV": 152, "hole_polaron_mass_m_e": 4.0, "mean_longitudinal_polar_phonon_meV": 61}, "ground_state": {"method": "r²SCAN", "program": "dft", "energy_above_hull_meV_per_atom": 0, "magnetic_order": "none"}, "notes_on_the_results": {"notes": ["ε∞ is 6.39 and ε₀ is 16.3, and 1/ε∞ − 1/ε₀, as a mean over directions, is 0.0953. The longitudinal polar modes that screen most lie between 25 and 111 meV. One mean stands for them only roughly.", "Electrons, at the zone-boundary point k = (0.5, 0.5, 0): by our interpolation, one of their bands is flat, or curves the other way, in some direction, so no mass is given, and the model isn't applied.", "Holes, at a point near k = (0.27, 0.79, 0.48): the conductivity mass is 1.9, and α uses ⟨√m⟩² = 2.6. Summed over the polar modes, α is 2.49, and with a mean phonon of 59 meV the length √(ħ/2mω) is 5.0 Å. The polaron is bound by 152 meV, and its mass is 4.0. With the band's anisotropy, the coupling adds to the polaron's mass, to first order, as α = 3.54 would in a round band. By direction and band, the masses run from about 0.94 to 68 or more, so one mass stands for them only roughly. So heavy a carrier, with so short a length, may really be a small polaron, which this model doesn't describe. The band is no ellipsoid, and by a rough estimate its warping could change the polaron's mass by a tenth to a fifth.", "Each band within 0.12 eV of an edge is calculated out to 0.4 Å⁻¹ from it, and interpolated smoothly between the calculated directions. The conductivity mass is from the carriers' mean squared speed in those bands, by Boltzmann's weights. Their kT is set to two fifths of the phonons' energy, so that a parabolic band's current would be carried at that energy.", "For the coupling and the range of masses, a band is taken as a parabola in each direction, which understates α and the polaron's mass where it flattens further out. Where it doesn't reach the phonons' energy, the parabola is fitted where it comes nearest to that, and is rough. In the coupling, a split-off band counts by its Boltzmann factor at 300 K, or is left out if it's over 0.04 eV away and flat in some direction. A polaron's mass is the conductivity mass times the factor that Feynman's whole solution gives for the ellipsoid that best fits its band.", "With so narrow a calculated gap, ε∞ and a light band's mass can be far off, and the polarons' values with them.", "The remaining notes are on the crystal's structure and ground state.", "The crystal's relaxation moved far from the starting structure.", "The crystal's relaxation began in space group C2 with 11 atoms in the primitive cell, and ended within 0.03 Å of the higher symmetry of space group Imm2."]}, "run_times": {"this_property": ["r²SCAN DFPT Γ-point phonons, permittivity and Born charges with their ground state (11 atoms, 80 k-points, further k-points of its own for the field's response): 32 s on 16 vCPUs (AMD EPYC).", "r²SCAN single point with band energies, 3 runs (11 atoms, 64 k-points): from 8 s (bands at 1 k-point) to 22 s (bands at 105 k-points) on 4 vCPUs (AMD EPYC), summing to 39 s.", "r²SCAN single point with band energies (11 atoms, 64 k-points, bands at 393 k-points): 31 s on 16 vCPUs (Intel Xeon).", "r²SCAN single point with band energies (11 atoms, 64 k-points, bands at 562 k-points): 2.4 min on 4 vCPUs (Intel Xeon).", "Together these used 29 vCPU-minutes."]}}